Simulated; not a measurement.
{"formula": "Cs2SbBr5", "space_group": "I4mm", "property": "relaxed structure and formation energy", "method": {"name": "r²SCAN+rVV10", "program": "dft"}, "notes": ["A learned potential took the relaxation's first steps, and DFT finished it. No distortion of lower symmetry was looked for, except any that an order of spins or orbitals brings, so the crystal may be unstable against one.", "The values with spin–orbit coupling rest on a further run, with no atom moved. All the others leave it out.", "The hull is built from a list of measured and predicted phases of these elements, in the same method. Most of those were relaxed by a learned potential and then loosely by DFT, which in a few left the potential's cell as it was.", "A label such as Br1 counts that element's sites, in the structure's order.", "The formation energy is relative to bcc Cs, rhombohedral Sb and solid Br₂.", "Our list of phases has no other structure of this formula, so none was compared.", "The gap of a halide in r²SCAN+rVV10 is typically 25 to 35% too narrow, by our tests."], "values": {"formation_energy_eV_per_atom": -1.41, "energy_above_hull_meV_per_atom": 27, "cohesive_energy_eV_per_atom": 2.88, "band_gap_eV": 2.73, "gap_is_direct": false, "least_direct_gap_eV": 3.1, "density_g_per_cm3": 4.18, "volume_Å3_per_atom": 39.12, "magnetic_order": "none", "formation_energy_with_spin_orbit_eV_per_atom": -1.405, "band_gap_with_spin_orbit_eV": 2.66, "least_direct_gap_with_spin_orbit_eV": 3.02, "dimensions_of_bonding": 3, "is_polar": true, "nearest_neighbours_Å": {"Sb–Br": 2.53, "Cs–Br": 3.73}, "neighbours": {"Cs": "10 Br (4 at 3.73, 4 at 3.74 and 2 at 4.01 Å)", "Sb": "5 Br (1 at 2.53 and 4 at 2.79 Å) [SbBr₅ square pyramid]", "Br1": "1 Sb at 2.53 Å and 4 Cs at 4.01 Å", "Br2": "1 Sb at 2.79 Å and 4 Cs (2 at 3.73 and 2 at 3.74 Å)"}, "lowest_mixture_of_other_formulas": [{"formula": "Cs3Sb2Br9", "space_group": "P-3m1", "share_of_atoms": 0.583, "formation_energy_eV_per_atom": -1.349, "structure_is_from": "the Materials Project"}, {"formula": "Cs3SbBr6", "space_group": "P4_2/m", "share_of_atoms": 0.417, "formation_energy_eV_per_atom": -1.563, "structure_is_by_analogy": true}], "energy_above_that_mixture_meV_per_atom": 27}, "measured": ["Measured on Cs2SbBr5 (phase not stated): formation enthalpy -264.5 kcal/mol (298 K)."], "structure": {"cell": {"a": 8.024, "c": 9.721}, "sites": [["Cs", "4b", 0, 0.5, 0], ["Sb", "2a", 0, 0, 0.2574], ["Br", "2a", 0, 0, 0.9972], ["Br", "8c", 0.2459, 0.2459, 0.2488]], "relaxed_in": "r²SCAN+rVV10", "before_relaxation": {"source": "a calculated one from the Alexandria database", "space_group": "I4mm", "cell": {"a": 8.387, "c": 10.049}, "sites": [["Cs", "4b", 0, 0.5, 0], ["Sb", "2a", 0, 0, 0.247], ["Br", "2a", 0, 0, 0.9921], ["Br", "8c", 0.2376, 0.2376, 0.2499]]}}, "notes_on_the_results": {"notes": ["The relaxed crystal is itself among the listed phases, one from Alexandria.", "No moments survive from a start with parallel spins.", "The band gap is indirect, from the zone-boundary point k = (0.5, 0.5, 0.5) to Γ. The least direct gap lies at the zone-boundary point k = (0.5, 0, 0.5). Here k is in the reciprocal axes of the conventional cell."], "on_the_method": {"known_error": "On compounds with a large volume per atom in our tests, it missed measured formation enthalpies by 0.06 eV per atom and volumes by 1.7% on average. Its competing phases and elements may have used any of our builds. Put on one zero, their energies agreed within 0.13 meV per atom in nine of ten, but about one magnetic run in fifty ended in another state."}}, "run_times": {"relaxation_and_ground_state": ["The learned potential PET-MAD, first guess at the structure, which DFT may not use (8 atoms): 9 s on 4 vCPUs (Intel Xeon).", "r²SCAN+rVV10 single point, 2 runs (8 atoms, 3×3×3 k-mesh): 8 s and 13 s (spin-polarised) on 4 vCPUs.", "r²SCAN+rVV10 relaxation (8 atoms, 3×3×3 k-mesh, 8 steps): 21 s on 4 vCPUs (Intel Xeon).", "r²SCAN+rVV10 relaxation (8 atoms, 5×5×5 k-mesh, 5 steps): 10 s on 16 vCPUs (AMD EPYC).", "r²SCAN+rVV10 single point with band energies, 2 runs (8 atoms, 3×3×3 k-mesh): 16 s (bands at 38 k-points) and 19 s (bands at 30 k-points) on 4 vCPUs (Intel Xeon).", "r²SCAN+rVV10+SOC single point with band energies (8 atoms, 3×3×3 k-mesh, bands at 10 k-points): 8 s on 16 vCPUs (AMD EPYC).", "Together these used 11 vCPU-minutes."]}}